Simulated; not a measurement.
{"formula": "K3YU2O9", "space_group": "P-3m1", "property": "refractive index and optical absorption", "method": {"name": "r²SCAN with spin–orbit coupling, by independent particles, with the shift that would give HSE06's gap without the coupling, and without excitons, local fields or phonons", "program": "dft", "known_error": "In our tests it missed 15 measured gaps of compounds of Tl, Pb or Bi by 0.4 eV on average, mostly too low, and eight refractive indices were 4% too high."}, "notes": ["Each transition is smeared by 0.1 eV, which limits how well an onset is placed.", "The remaining notes are on the crystal's structure and ground state.", "Where empty 5f levels set the gap, that in r²SCAN can be far narrower than a hybrid functional's, and we haven't tested it against measurement.", "With spin–orbit coupling a gap in r²SCAN is usually too narrow, so it needn't be nearer the real one than the gap without."], "caution": "Some of these results are doubtful; see the notes after them.", "values": {"refractive_index_at_long_wavelengths": 1.97, "electronic_permittivity": 3.89, "refractive_index_at_589_nm": 2.03, "birefringence_at_long_wavelengths": 0.006, "birefringence_at_589_nm": 0.008, "abbe_number": 23, "onset_of_direct_absorption_at_1_per_μm_eV": 3.62, "onset_above_band_gap_eV": 0.18, "onset_of_direct_absorption_at_10_per_μm_eV": 4.51, "direct_absorption_at_589_nm_per_μm": 0, "efficiency_of_an_ideal_solar_cell_0.5_μm_thick_by_direct_absorption_percent": 0.8}, "structure": {"cell": {"a": 6.06, "c": 7.424}, "sites": [["K", "1a", 0, 0, 0], ["K", "2d", "1/3", "2/3", 0.3388], ["Y", "1b", 0, 0, 0.5], ["U", "2d", "1/3", "2/3", 0.8315], ["O", "3e", 0.5, 0, 0], ["O", "6i", 0.1743, 0.8257, 0.677]], "relaxed_in": "r²SCAN", "starting_structure": "a calculated one from the Alexandria database"}, "ground_state": {"method": "r²SCAN", "program": "dft", "energy_above_hull_meV_per_atom": 9, "magnetic_order": "none"}, "notes_on_the_results": {"notes": ["Every transition is moved up by 1.60 eV, which without the coupling would make the least direct gap 3.90 eV, as in HSE06. The coupling narrows r²SCAN's least direct gap by 0.42 eV, to 1.88 eV, which the shift makes 3.48 eV. It narrows r²SCAN's band gap by 0.38 eV, and the same change turns the 3.82 eV in HSE06 into 3.44 eV.", "Some polarisation reaches 1 per μm at 3.57 eV, and at 3.65 eV all of them do, a spread of 0.08 eV. By axis, it is first reached at 3.65 eV across c and 3.57 eV along c.", "Up to 10 eV, the mean ε₂, smoothed by 0.1 eV, has peaks of 3.3 at 5.9 eV, 3.9 at 8.0 eV, 3.4 at 8.7 eV and 3.7 at 9.5 eV.", "Without the coupling, by the same functional and shift, absorption would reach 1 per μm at 4.31 eV, which is 0.49 eV above its band gap of 3.82 eV; the index at 589 nm would be 2.04; the Abbe number would be 23.7; a film's efficiency would be 0.0%.", "With an empty 5f shell, the real absorption can begin far under HSE06's gap. UO₃'s begins about 1 eV under it (Wei et al., Chem. Sci. 16, 6744, 2025), and uranyl salts absorb from 2.5 eV (Skrodzki et al., Sci. Rep. 8, 11629, 2018), though our HSE06 gives UO₂F₂ a gap of 5.0 eV. r²SCAN misplaces the f levels of uranium, so the transitions from or to them are unreliable."]}, "run_times": {"this_property": ["HSE06 single point with band energies (15 atoms, 36 k-points, bands at 4 k-points): 46 s on 16 vCPUs (Intel Xeon).", "r²SCAN+SOC single point with band energies (15 atoms, 36 k-points, with a search for the band edges over many further k-points): 22 s on 16 vCPUs (Intel Xeon).", "r²SCAN+SOC single point with independent-particle optics (15 atoms, 100 k-points, 6,400-point k-mesh for the optics, 156 empty bands): 61 min on 32 vCPUs (Intel Xeon).", "r²SCAN single point with independent-particle optics (15 atoms, 100 k-points, 6,400-point k-mesh for the optics, 138 bands): 93 s on 16 vCPUs (Intel Xeon).", "r²SCAN single point with independent-particle optics (15 atoms, 100 k-points, 138 bands, k·p interpolation between the k-points): 86 s on 4 vCPUs (Intel Xeon).", "Together these used 34 vCPU-hours."]}}